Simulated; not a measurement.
{"formula": "PdGaAl", "space_group": "I4mm", "property": "optical response and colour of a metal", "method": {"name": "r²SCAN", "program": "dft", "known_error": "In our tests on 21 metals, its reflectance near 633 nm missed the measured one by 4 percentage points in the median, but by 19 to 28 in copper, TiN and AuAl₂, and in an earlier test by 38 in VN."}, "notes": ["The spectrum is that of independent particles, without local fields or spin–orbit coupling. The free electrons' damping isn't calculated, but taken as 0.1 eV. The transitions between bands are smeared by 0.1 eV, and their lifetimes, which would smooth peaks and dips, are left out.", "A reflectance is a flat surface's at normal incidence, and the colour is that of its mirror reflection in daylight. They and ε are means over polarisations. The film is free-standing and has that mean ε, and the sunlight is AM1.5G. The sphere is far smaller than the wavelength, and a value for a range is a mean over photon energy.", "The lowest plasmon is taken as the first energy at which ε₁ rises through zero with an ε₂ under 2, or under 5 if that zero is sharp. The strongest peak of energy loss can lie far higher. Over 8 eV ε₁ often grazes zero, so the plasmon can be many eV wide, and another zero could have counted. Its energy hasn't been tested against measurement."], "structure": {"cell": {"a": 3.344, "c": 8.035}, "sites": [["Pd", "2a", 0, 0, 0], ["Ga", "2a", 0, 0, 0.3334], ["Al", "2a", 0, 0, 0.6586]], "relaxed_in": "r²SCAN", "starting_structure": "a calculated one from the Alexandria database"}, "values": {"unscreened_plasma_energy_of_free_electrons_eV": 6.96, "least_unscreened_plasma_energy_over_polarisations_eV": 4.25, "polarisation_of_plasmon_and_onset": "across c", "lowest_plasmon_eV": 16.89, "interband_onset_eV": null, "reflectance_percent": {"450 nm": 56, "550 nm": 55, "633 nm": 57, "650 nm": 58}, "permittivity_at_633_nm": {"ε1": -0.6, "ε2": 19}, "interband_ε2": {"0.5 eV": 7.3, "0.75 eV": 6.4, "1 eV": 12, "1.25 eV": 26, "1.5 eV": 23, "2 eV": 18, "3 eV": 15, "5 eV": 8.9}, "plasmonic_quality_−ε1/ε2_at_633_nm": 0.03, "colour_CIELAB": {"L*": 79, "a*": 1, "b*": 0, "C*": 1}, "sunlight_absorbed_by_an_opaque_piece_percent": 37, "daylight_through_a_10_nm_film_percent": 23, "width_of_hyperbolic_range_eV": 0.23, "absorption_of_a_small_sphere_in_water_um2_per_um3": {"400 to 700 nm": 14, "700 to 1350 nm": 3.9}, "mean_interband_ε2_from_800_to_2500_nm": 15}, "ground_state": {"method": "r²SCAN", "program": "dft", "energy_above_hull_meV_per_atom": 115, "magnetic_order": "none"}, "notes_on_the_results": {"notes": ["The free electrons' plasma energy is 6.96 eV (8.0 across c and 4.3 along c). The plasmon is given for light polarised across c, where the crystal conducts best. With the transitions between bands, the lowest plasmon lies at 16.89 eV, where that polarisation's ε₁ rises through zero and ε₂, with the free electrons' part, is 0.70.", "Up to 8 eV, the mean ε₂ of the transitions between bands has a local peak of 26 at 1.3 eV. For light polarised across c, the ε₂ of the transitions between bands is already over 1 at 0.3 eV, the lowest energy that is looked at, so no onset is given. A clear window, in which it stays under 1 just above the plasmon, is looked for only where the plasmon lies under 5 eV.", "At 633 nm, by axis, ε is −6.4 + 17i across c and 11 + 22i along c. Depending on the polarisation, it reflects 60% across c and 51% along c, a contrast of 9 points.", "The absorption of a small sphere of it in water has no strong, clear peak between 0.5 and 5 eV, but rises to 62 μm² per μm³ by 5 eV. The sphere's plasmon needs ε₁ near −3.5 and a small ε₂.", "From 0.84 eV to 1.07 eV the crystal is hyperbolic: ε₁ is negative for one polarisation and positive for another, and in both larger in size than ε₂. The loss matters least at 0.99 eV, where ε is −35 + 20i across c and 18 + 10i along c. Its lower end is set by the positive ε₁, and just beyond it ε is 7.2 + 7.3i along c. Its upper end is set by the negative ε₁, and just beyond it ε is −24 + 24i across c."]}, "run_times": {"this_property": ["r²SCAN single point with independent-particle optics (3 atoms, 1,600 k-points, 800-point k-mesh for the optics, 38 bands, k·p interpolation between the k-points): 38 s on 4 vCPUs (Intel Xeon)."]}}